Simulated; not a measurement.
{"formula": "NiIr", "space_group": "R-3m", "property": "optical response and colour of a metal", "method": {"name": "r²SCAN", "program": "dft", "known_error": "In our tests on 21 metals, its reflectance near 633 nm missed the measured one by 4 percentage points in the median, but by 19 to 28 in copper, TiN and AuAl₂, and in an earlier test by 38 in VN."}, "notes": ["The spectrum is that of independent particles, without local fields or spin–orbit coupling. The free electrons' damping isn't calculated, but taken as 0.1 eV. The transitions between bands are smeared by 0.1 eV, and their lifetimes, which would smooth peaks and dips, are left out.", "A reflectance is a flat surface's at normal incidence, and the colour is that of its mirror reflection in daylight. They and ε are means over polarisations. The film is free-standing and has that mean ε, and the sunlight is AM1.5G. The sphere is far smaller than the wavelength, and a value for a range is a mean over photon energy.", "These are the figures of the magnetic order that is given, and can change much with that order. The plasma energy and colour can be far off if the moments are false.", "The lowest plasmon is taken as the first energy at which ε₁ rises through zero with an ε₂ under 2, or under 5 if that zero is sharp.", "The remaining notes are on the crystal's structure and ground state.", "r²SCAN can give a metal moments that are too large, or that the real one lacks, and can choose the wrong order."], "values": {"unscreened_plasma_energy_of_free_electrons_eV": 6.36, "least_unscreened_plasma_energy_over_polarisations_eV": 5.41, "polarisation_of_plasmon_and_onset": "across c", "lowest_plasmon_eV": null, "interband_onset_eV": null, "reflectance_percent": {"450 nm": 72, "550 nm": 72, "633 nm": 75, "650 nm": 75}, "permittivity_at_633_nm": {"ε1": -22, "ε2": 28}, "interband_ε2": {"0.5 eV": 182, "0.75 eV": 103, "1 eV": 78, "1.25 eV": 50, "1.5 eV": 39, "2 eV": 27, "3 eV": 15, "5 eV": 6.3}, "plasmonic_quality_−ε1/ε2_at_633_nm": 0.77, "colour_CIELAB": {"L*": 88, "a*": 1, "b*": 1, "C*": 1}, "sunlight_absorbed_by_an_opaque_piece_percent": 22, "daylight_through_a_10_nm_film_percent": 13, "width_of_hyperbolic_range_eV": 0.0, "absorption_of_a_small_sphere_in_water_um2_per_um3": {"400 to 700 nm": 9.1, "700 to 1350 nm": 2.0}, "mean_interband_ε2_from_800_to_2500_nm": 81}, "structure": {"cell": {"a": 2.655, "c": 24.994}, "sites": [["Ni", "6c", 0, 0, 0.128], ["Ir", "6c", 0, 0, 0.3784]], "relaxed_in": "r²SCAN", "starting_structure": "a calculated one from the Alexandria database"}, "ground_state": {"method": "r²SCAN", "program": "dft", "energy_above_hull_meV_per_atom": 90, "magnetic_order": "antiferromagnetic"}, "notes_on_the_results": {"notes": ["The free electrons' plasma energy is 6.36 eV (6.8 across c and 5.4 along c). The plasmon is given for light polarised across c, where the crystal conducts best. That polarisation's ε₁ first rises through zero at 10.43 eV, but with an ε₂ of 3.0 that is too damped to count as a plasmon. With such a loss a zero counts only if its width is under a fifth of its energy, and this one's width is 6.27 eV. That polarisation has no plasmon up to 24 eV.", "For light polarised across c, the ε₂ of the transitions between bands is already over 1 at 0.3 eV, the lowest energy that is looked at, so no onset is given.", "At 633 nm, depending on the polarisation, it reflects 76% across c and 73% along c, a contrast of 3 points.", "The absorption of a small sphere of it in water has no strong, clear peak between 0.5 and 5 eV, but rises to 84 μm² per μm³ by 5 eV. The sphere's plasmon needs ε₁ near −3.5 and a small ε₂.", "The remaining notes are on the crystal's structure and ground state.", "The crystal lies 90 meV per atom above another structure of this formula, one from Alexandria in space group I4_1/amd."]}, "run_times": {"this_property": ["r²SCAN single point with independent-particle optics (8 atoms, 2,700 k-points, 149 bands, k·p interpolation between the k-points, spin-polarised): 4.8 min on 16 vCPUs (Intel Xeon)."]}}